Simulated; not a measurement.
{"formula": "Sc5CuAl4", "space_group": "P4/mmm", "property": "relaxed structure and formation energy", "method": {"name": "r²SCAN", "program": "dft", "known_error": "On alloys and other crystals with few anions or none in our tests, it missed measured formation enthalpies by 0.05 eV per atom and volumes by 1.5% on average. Its competing phases and elements may have used any of our builds. Put on one zero, their energies agreed within 0.13 meV per atom in nine of ten, but about one magnetic run in fifty ended in another state."}, "notes": ["DFT took every step of the relaxation. No distortion of lower symmetry was looked for, except any that an order of spins or orbitals brings, so the crystal may be unstable against one.", "The hull is built from a list of measured and predicted phases of these elements, in the same method. Most of those were relaxed by a learned potential and then loosely by DFT, which in a few left the potential's cell as it was.", "In our tests the cohesive energies of 22 transition metals missed by 0.4 eV per atom on average, and a compound carries its elements' errors in proportion.", "The states at the Fermi level are averaged over about 0.1 eV.", "A label such as Sc1 counts that element's sites, in the structure's order.", "The formation energy is relative to hcp Sc (ferromagnetic in r²SCAN, unlike the real metal; the moments lower that metal by about 40 meV per Sc atom), fcc Cu and fcc Al.", "Our list of phases has no other structure of this formula, so none was compared."], "caution": "Some of these results are doubtful; see the notes after them.", "structure": {"cell": {"a": 3.171, "c": 18.794}, "sites": [["Sc", "1a", 0, 0, 0], ["Sc", "2g", 0, 0, 0.2063], ["Sc", "2g", 0, 0, 0.4124], ["Cu", "1d", 0.5, 0.5, 0.5], ["Al", "2h", 0.5, 0.5, 0.1035], ["Al", "2h", 0.5, 0.5, 0.3103]], "relaxed_in": "r²SCAN", "before_relaxation": {"source": "a calculated one from the Alexandria database", "space_group": "P4/mmm", "cell": {"a": 3.222, "c": 18.342}, "sites": [["Sc", "1a", 0, 0, 0], ["Sc", "2g", 0, 0, 0.205], ["Sc", "2g", 0, 0, 0.4107], ["Cu", "1d", 0.5, 0.5, 0.5], ["Al", "2h", 0.5, 0.5, 0.1026], ["Al", "2h", 0.5, 0.5, 0.3084]]}}, "values": {"formation_energy_eV_per_atom": -0.43, "energy_above_hull_meV_per_atom": 24, "cohesive_energy_eV_per_atom": 4.27, "band_gap_eV": 0.0, "states_at_fermi_level_per_eV_per_atom": 0.53, "unenhanced_sommerfeld_coefficient_mJ_per_K2_per_mol_of_atoms": 1.24, "density_g_per_cm3": 3.48, "volume_Å3_per_atom": 18.89, "magnetic_order": "ferrimagnetic", "kind_of_order_is_decided_in_this_method": false, "net_moment_μB_per_formula_unit": 0.02, "dimensions_of_bonding": 3, "is_polar": false, "nearest_neighbours_Å": {"Sc–Cu": 2.78, "Sc–Al": 2.95}, "neighbours": {"Sc1": "8 Al at 2.97 Å and 4 Sc at 3.17 Å [cuboctahedron]", "Sc2": "8 Al (4 at 2.96 and 4 at 2.97 Å) and 4 Sc at 3.17 Å [cuboctahedron]", "Sc3": "4 Cu at 2.78 Å, 4 Al at 2.95 Å and 5 Sc (4 at 3.17 and 1 at 3.29 Å)", "Cu": "8 Sc at 2.78 Å and 4 Cu at 3.17 Å", "Al1": "8 Sc (4 at 2.96 and 4 at 2.97 Å) and 4 Al at 3.17 Å [cuboctahedron]", "Al2": "8 Sc (4 at 2.95 and 4 at 2.97 Å) and 4 Al at 3.17 Å"}, "shortest_distances_of_other_pairs_Å": {"Cu–Al": 3.57}, "lowest_mixture_of_other_formulas": [{"formula": "Sc5Cu2Al4", "space_group": "Pbam", "share_of_atoms": 0.55, "formation_energy_eV_per_atom": -0.461, "structure_is_by_analogy": true}, {"formula": "ScAl", "space_group": "Pbam", "share_of_atoms": 0.3, "formation_energy_eV_per_atom": -0.479, "structure_is_from": "OQMD"}, {"formula": "Sc2Al", "space_group": "P6_3/mmc", "share_of_atoms": 0.15, "formation_energy_eV_per_atom": -0.376, "structure_is_from": "the Materials Project"}], "energy_above_that_mixture_meV_per_atom": 24}, "notes_on_the_results": {"notes": ["Started from a learned potential's guess instead, DFT relaxes the crystal into another form, which isn't clearly lower.", "The relaxed crystal is itself among the listed phases, one from Alexandria.", "The magnetic order is undecided, since the lowest states are too close to rank with confidence. DFT often gives a metal weak moments that the real one lacks, so this one's may not be real."]}, "run_times": {"relaxation_and_ground_state": ["The learned potential PET-MAD, first guess at the structure, which DFT may not use (10 atoms): 12 s on 4 vCPUs (Intel Xeon).", "r²SCAN single point, 15 runs: from 9 s (10 atoms, 256 k-points, light settings) to 57 s (20 atoms, 81 k-points, spin-polarised, light settings) on 4 vCPUs (AMD EPYC), summing to 4.7 min.", "r²SCAN single point, 9 runs (spin-polarised): from 12 s (20 atoms, 98 k-points, light settings) to 21 s (20 atoms, 242 k-points) on 16 vCPUs (AMD EPYC), summing to 2.3 min.", "r²SCAN relaxation, 2 runs (10 atoms): 11 s (256 k-points, 5 steps) and 15 s (196 k-points, spin-polarised, 4 steps) on 16 vCPUs (AMD EPYC).", "r²SCAN relaxation (10 atoms, 72 k-points, spin-polarised, 6 steps): 32 s on 4 vCPUs (AMD EPYC).", "r²SCAN single point with band energies (10 atoms, 484 k-points, bands at 151 k-points, spin-polarised): 17 s on 16 vCPUs (AMD EPYC).", "Together these used 70 vCPU-minutes."]}}